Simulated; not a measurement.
{"formula": "Mg3Pd3In2", "space_group": "Immm", "property": "Bader charges", "method": {"name": "r²SCAN, with Bader's analysis of the density", "program": "our DFT code", "known_error": "In our tests on over 100 crystals, our DFT code's and VASP's mean charges of an element differed by 0.01 e in the median, and by about 0.3 e at most, in perchlorates, where our DFT code's match a calculation with all the electrons."}, "notes": ["A Bader charge is not an oxidation state: in a salt it's usually smaller, and in an alloy it also counts how the atoms share the space.", "Our own script averages the atoms' charges, and gives any maximum of the density on a bond between two like atoms of a non-metal or metalloid to those atoms.", "Electrons between the atoms, as in an electride, count as an atom's unless the density has a maximum there."], "structure": {"cell": {"a": 3.051, "b": 4.531, "c": 21.526}, "sites": [["Mg", "2a", 0, 0, 0], ["Mg", "4j", 0.5, 0, 0.3943], ["Pd", "2c", 0.5, 0.5, 0], ["Pd", "4j", 0.5, 0, 0.104], ["In", "4i", 0, 0, 0.2131]], "relaxed_in": "r²SCAN", "starting_structure": "a calculated one from the Alexandria database"}, "values": {"mean_charges_e": {"Mg": 1.56, "Pd": -1.58, "In": 0.02}, "mean_basin_volumes_Å3": {"Mg": 6.2, "Pd": 26.6, "In": 25.2}}, "ground_state": {"method": "r²SCAN", "program": "our DFT code", "energy_above_hull_meV_per_atom": 42, "magnetic_order": "none"}, "run_times": {"this_property": ["Our DFT code, r²SCAN single point with Bader charges (8 atoms, 720 k-points): 28 s on 4 vCPUs (AMD EPYC)."]}}